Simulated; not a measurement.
{"property": "migration barrier of a dopant or an impurity", "host": "InGaZnO4", "host_structure": "ordered crystalline", "guest": "N", "defect": "interstitial N", "charge": -1, "unpaired_electrons": 0, "choice_of_charge": "A rough first look in r²SCAN tried the charges +3, +1, −1 and −3. This one was taken as the lowest of those over part of the gap. It needn't be the stable one at a given Fermi level.", "definition": "The highest point of the lowest path that was found on which the guest can travel without end in at least one direction, counted from the defect's lowest form (a form is a relaxed local minimum), at a fixed charge and spin. As for diffusion in equilibrium, the path needn't pass through that form, though a guest that starts there has to get out of it first. The guest may take a host atom's site while that atom stays beside it (within 3.3 Å for the lowest form, unless the path has a lower one, and about 4.6 Å on the way, or 0.3 Å more in the larger cell). It leaves out the energy to form the defect, and any trapping at others.", "method": "Plane-wave PAW DFT in our DFT code, on the host's r²SCAN lattice, with the supercell fixed and all atoms free. Forms were relaxed from many starts and joined by climbing-image elastic bands, in r²SCAN at 420 eV, in 84 sites with one mean-value k-point. The search then went on from its low forms and hops in 252 sites with one mean-value k-point. In all it took 183 relaxations and 121 bands in r²SCAN. r²SCAN's barrier is from single points on the deciding structures, at 520 eV with 2×2×2 k-points. HSE06's adds to each of those the change from r²SCAN to HSE06 in the 84-site cell, where both relaxed the forms and the bands. HSE06 had no search of its own. The barrier has no spin polarisation. Single points at 420 eV, with the searches' k-points, then tested the lowest form and the highest saddle against r²SCAN's triplet and, if that lay under 2.5 eV above, against a start with opposite spins. Warnings about magnetism can come from those. A charged cell has a uniform background, and no correction, which would nearly cancel in a barrier. There is no zero-point, thermal, spin–orbit or added dispersion term.", "known_errors": "Against measured barriers of interstitials, r²SCAN missed 13 in covalent semiconductors, mostly silicon, by 0.11 eV on average (at worst 0.75 too low); 5 of H, Li and He in TiO₂, SnO₂ and In₂O₃ by 0.42 eV on average (at worst 1.15 too low); and 10 loosely measured ones, most in nitrides, by 0.43 eV on average (at worst 1.15 too low). HSE06 did about as well. None was of a halogen or in HfO₂, ZrO₂ or Al₂O₃, and a measured barrier can include trapping or be along a harder direction. The search can miss a lower form or path. A second one, with other random starts and twice the effort, moved 3 of 97 barriers by over 0.1 eV. VASP, on the same structures, came within 0.02 eV of 18 r²SCAN barriers of closed-shell defects in hosts with a gap, on average, and 0.11 at worst.", "migration_barrier_eV": {"r2SCAN": 1.14, "HSE06": 1.33}, "r2SCAN_barrier_is_for_travel": "along [0 1 0]", "directions": {"about": "These are r²SCAN's as relaxed, and those by extent count from form A. Directions and planes are in the conventional cell, and stand for their equivalents, which together may span more dimensions than one path does. All but the lowest had a lighter search, and so are upper bounds.", "r2SCAN_barriers_by_extent_of_travel_eV": {"along [0 1 0]": 1.14, "within the (0 0 1) plane": 1.48, "in all three dimensions": 2.47}}, "path": {"about": "Structures and energies here are r²SCAN's as relaxed, before the final single points, and energies count from form A. A letter stands for all of a form's copies by symmetry, and a hop may be taken either way. Up to five of the lowest forms are listed, with those on the path. Other atoms than those named may lie well off their sites.", "forms": {"A": {"r2SCAN_energy_eV": 0.0, "is": "N 0.7 Å from a site of O, with a displaced O atom 1.5 Å from it. Nearest to the guest are 1 O at 1.48 Å, 1 Ga at 1.85 Å and 2 Zn at 1.95 to 2.01 Å."}, "B": {"r2SCAN_energy_eV": 0.01, "is": "N 0.6 Å from a site of O, with a displaced O atom 1.5 Å from it. Nearest to the guest are 1 O at 1.46 Å and 2 Ga at 1.88 Å."}, "C": {"r2SCAN_energy_eV": 0.1, "is": "N 0.7 Å from a site of O, with a displaced O atom 1.5 Å from it. Nearest to the guest are 1 O at 1.48 Å, 2 Zn at 1.92 Å and 1 Ga at 1.97 Å."}, "D": {"r2SCAN_energy_eV": 0.13, "is": "N 0.8 Å from a site of O, with a displaced O atom 1.5 Å from it. Nearest to the guest are 1 O at 1.48 Å, 1 Ga at 1.85 Å and 1 Zn at 1.96 Å."}, "E": {"r2SCAN_energy_eV": 0.14, "is": "N 0.7 Å from a site of O, with a displaced O atom 1.5 Å from it. Nearest to the guest are 1 O at 1.48 Å, 1 Ga at 1.86 Å and 1 Zn at 1.95 Å."}, "F": {"r2SCAN_energy_eV": 0.28, "is": "N 0.7 Å from a site of O, with a displaced O atom 1.5 Å from it. Nearest to the guest are 1 O at 1.48 Å and 2 In at 2.08 Å."}, "G": {"r2SCAN_energy_eV": 0.43, "is": "N 0.7 Å from a site of O, with a displaced O atom 1.5 Å from it. Nearest to the guest are 1 O at 1.46 Å, 1 Ga at 1.82 Å and 1 In at 2.08 Å."}}, "hops": [{"hop": 1, "between": ["A", "E"], "largest_moves": "O by 1.2 Å and N by 0.9 Å", "r2SCAN_energies_along_it_eV": [0.0, 0.2, 0.47, 0.78, 0.4, 0.14]}, {"hop": 2, "between": ["E", "B"], "largest_moves": "O by 1.0 Å and N by 0.6 Å", "r2SCAN_energies_along_it_eV": [0.14, 0.37, 0.24, 0.09, 0.01]}, {"hop": 3, "between": ["B", "G"], "largest_moves": "N by 1.7 Å", "r2SCAN_energies_along_it_eV": [0.01, 0.15, 0.36, 1.14, 0.59, 0.45, 0.43], "is_the_highest": true}, {"hop": 4, "between": ["F", "G"], "largest_moves": "O by 0.9 Å and N by 0.8 Å", "r2SCAN_energies_along_it_eV": [0.28, 0.35, 0.42, 0.48, 0.43]}], "a_sequence_of_hops_that_repeats": [1, 2, 3, 4, 4, 3, 2, 1], "at_the_highest_saddle": "Nearest to the guest are 1 Ga at 1.81 Å, 1 O at 1.85 Å, 1 O at 2.15 Å and 1 In at 2.22 Å."}, "r2SCAN_as_relaxed_by_sites_in_the_supercell_eV": {"84": 1.15, "252": 1.14, "84, for the larger cell's form and saddle": 1.15}, "structures": {"about": "The cells are the host's r²SCAN ones. The atoms are those within 4.5 Å of the guest, in Å from it, as r²SCAN relaxed them. The saddle needn't lie beside the lowest form.", "space_group": "P2/m (10)", "conventional_cell_ang": [[5.758, 0.0, 0.0], [0.0, 3.296, 0.0], [-2.003, 0.0, 8.598]], "supercell_ang": [[7.76, 9.887, -8.598], [7.76, -9.887, -8.598], [-9.513, 9.887, -8.598]], "lowest_form": ["N 0.00 0.00 0.00", "O 0.45 -1.00 -0.99", "Ga 1.18 1.31 -0.56", "Zn -1.83 -0.44 -0.51", "Zn 0.19 -0.49 1.94", "O -1.92 -0.54 1.93", "O 1.28 1.21 2.19", "Ga 1.37 -2.48 -0.51", "O 0.30 2.92 -0.19", "O 1.25 1.20 -2.44", "O 1.25 -2.22 1.58", "O -2.82 1.20 -0.13", "O -1.73 -0.54 -2.51", "O 2.98 1.15 -0.09", "Zn -1.68 2.75 -0.53", "In 0.29 -0.63 -3.28", "O -2.71 -2.18 -0.15", "Zn 0.21 2.83 2.07", "Ga -2.75 1.13 2.00", "O -1.78 2.75 1.79", "O 1.39 -2.51 -2.48", "Ga 3.10 1.13 2.03", "O 3.18 -2.27 -0.16", "O 0.14 -0.62 3.96", "O 0.30 -3.99 -0.25", "Ga -2.72 -2.20 2.01", "O -1.62 2.74 -2.52", "Zn 4.03 -0.52 -0.53", "Zn -1.67 -3.82 -0.55", "Ga 3.09 -2.21 1.97", "Zn 0.22 -3.86 2.05", "O 3.98 -0.54 1.76"], "highest_saddle": ["N 0.00 0.00 0.00", "Ga 0.67 1.26 1.11", "O 0.73 1.29 -1.11", "O -0.73 -1.30 1.55", "In -0.41 -0.61 -2.09", "Ga 0.53 -2.26 0.69", "Zn -2.31 -0.57 0.75", "O 0.59 -2.40 -1.16", "O -2.41 -0.63 -1.21", "O 2.52 1.16 1.30", "O -0.34 2.84 1.17", "O 0.59 1.05 3.05", "O 2.30 -2.22 1.29", "Zn 3.37 -0.58 0.84", "Zn -0.48 -0.67 3.42", "In 2.53 1.07 -2.22", "O 1.49 -0.58 -3.15", "In -0.37 2.74 -2.22", "Zn -2.30 2.69 0.82", "O -1.32 1.04 -3.28", "O 3.45 -0.60 -1.14", "O -3.33 1.06 1.21", "O -2.26 2.70 -1.16", "In 2.50 -2.24 -2.22", "In -3.27 1.05 -2.18", "O -0.29 -3.94 1.15", "O -2.51 -0.55 3.32", "O -1.34 -2.23 -3.31", "O -3.40 -2.23 1.22", "Ga 2.47 1.08 3.40", "O 0.66 -2.29 3.67", "Zn -0.44 2.75 3.48"]}, "warnings_in_any_run_including_those_set_aside": {"cutoff_below_recommended": "The cutoff of 420 eV is below the recommended 500 eV.", "neb_end_point": "The first end point is at least 0.145 eV higher than another geometry on the same side of the energy maximum, so the barrier from this end point is underestimated.", "lost_moment": "An atom or the cell lost its initial magnetic moment."}, "run_times": ["a first look at one charge, with several r²SCAN relaxations side by side, in our DFT code (85 atoms): 328 s on 16 vCPUs (AMD EPYC).", "a stretch of the search, which is many r²SCAN relaxations and elastic bands, in our DFT code, 4 runs (85 to 253 atoms): 4,128 to 6,621 s each on 16 vCPUs (AMD EPYC).", "r²SCAN single point, in our DFT code, 2 runs (85 atoms): 18 to 19 s each on 16 vCPUs (AMD EPYC).", "r²SCAN single point, at the higher cutoff and on the finer mesh, in our DFT code, 4 runs (253 atoms): 318 to 352 s each on 16 vCPUs (AMD EPYC).", "relaxations in r²SCAN and then in HSE06, in our DFT code, 3 runs (85 atoms): 73 to 88 s each on 16 vCPUs (AMD EPYC).", "elastic bands in r²SCAN and then in HSE06, with their ends' relaxations, in our DFT code (85 atoms): 463 s on 16 vCPUs (AMD EPYC).", "HSE06 single point, in our DFT code (85 atoms): 64 s on 16 vCPUs (AMD EPYC).", "r²SCAN single points that test a closed shell against spin-polarised states, in our DFT code (253 atoms): 692 s on 16 vCPUs (AMD EPYC).", "r²SCAN and HSE06 single points that test a closed shell against spin-polarised states, in our DFT code, 2 runs (85 atoms): 258 to 374 s each on 16 vCPUs (AMD EPYC)."]}